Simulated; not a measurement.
{"formula": "Cu2MnSiSe4", "space_group": "Pmn2_1", "property": "vacancy", "of": {"defect": "Cu vacancy", "charge": 0}, "method": {"name": "r²SCAN supercell, relaxed in a fixed cell", "program": "dft", "known_error": "In 25 pure metals the vacancy's energy was 0.3 eV from the measured one on average and up to 1.1 eV off, and five vacancies other than O's in compounds with a gap were 0.2 to 1.1 eV too low; no alloy or metallic compound was checked, and of magnetic compounds only two oxides, whose O vacancies were 0.3 and 0.9 eV too high."}, "notes": ["It is in an antiferromagnetic supercell of 64 atoms that repeats every 12.3 Å.", "In the compound the chemical potential of Cu is at most its element's, and wherever it is lower, the vacancy costs less by as much.", "This functional tends to spread holes that may really be localised, with a distortion and a deep level, and no starting structure was made to localise a single one.", "Only the neutral defect was calculated, though in a crystal with a gap a charged one may cost less.", "The remaining notes are on the crystal's structure and ground state.", "r²SCAN can choose the wrong magnetic order, or give one to a crystal that really has none."], "caution": "Some of these results are doubtful; see the notes after them.", "values": {"formation_energy_with_its_atom_put_in_its_element_eV": 0.22, "the_same_with_no_atom_moved_eV": 0.42, "element_as": "fcc Cu (space group Fm-3m)", "change_of_net_moment_muB": null}, "structure": {"cell": {"a": 7.906, "b": 6.755, "c": 6.498}, "sites": [["Cu", "4b", 0.2521, 0.1765, 0], ["Mn", "2a", 0, 0.6544, 0.0099], ["Si", "2a", 0, 0.3257, 0.5094], ["Se", "2a", 0, 0.3085, 0.1552], ["Se", "2a", 0, 0.6488, 0.6181], ["Se", "4b", 0.2343, 0.161, 0.6314]], "relaxed_in": "r²SCAN", "starting_structure": "a calculated one from the Materials Project"}, "ground_state": {"method": "r²SCAN", "program": "dft", "energy_above_hull_meV_per_atom": 3, "magnetic_order": "antiferromagnetic"}, "notes_on_the_results": {"notes": ["A magnetic order or a slight distortion makes its Cu atoms unlike, and this is the cheapest that was calculated.", "Relaxing moves the nearest atoms: 4 Se by 0.10 Å inwards on average.", "It has a net moment of 0.10 μB. This cell's electrons don't divide between the spins in whole numbers, as a lone defect's would, so its moment is unsure. The crystal's gap in r²SCAN is 1.29 eV, and the vacancy leaves 1.0 holes in the valence band or near it. Electrons or holes crowd the band of so small a cell, and an estimate of that, 0.15 eV, has been taken off the energy. Even so, the vacancy's energy can lie 0.5 eV from a lone one's.", "A learned potential (PET-OMat) gave DFT its first guesses, and found no other low minimum by pushing the atoms around this vacancy. Also relaxed: another Cu, at the same energy (its largest move is Se's 0.14 Å).", "The remaining notes are on the crystal's structure and ground state.", "Without a U, the gap in r²SCAN of a compound with moments on an open d shell can be several times too narrow."]}, "run_times": {"this_property": ["The learned potential PET-OMat, relaxations of a supercell with a vacancy (63 atoms, 2 defect positions): 45 s on 16 vCPUs (AMD EPYC).", "r²SCAN relaxation in a fixed cell, 3 runs (4 k-points, spin-polarised, 4 steps): from 56 s (63 atoms) to 71 s (64 atoms) on 16 vCPUs, summing to 3.2 min.", "r²SCAN single point, 7 runs (spin-polarised): from 40 s (32 atoms, 32 k-points) to 2.6 min (63 atoms, 16 k-points) on 16 vCPUs, summing to 9.1 min.", "r²SCAN single point (32 atoms, 8 k-points, spin-polarised): 42 s on 4 vCPUs (AMD EPYC).", "Together these used 3.5 vCPU-hours.", "Its runs, timed or not, include those on the perfect crystal, but not any shared ones behind its element's energy."]}}